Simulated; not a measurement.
{"title": "On amorphous Al₂O₃ with 7.2 F per nm², one Al atom takes 1 I in exchange for the surface's halide", "sort": "ligand exchange", "process": "A model of a step in thermal atomic layer etching. Materials and reagents are varied systematically, so this pair needn't be a known or workable etch.", "surface": "amorphous Al₂O₃ with 7.2 F per nm². The reacting atom is one of the top Al atoms, chosen for its bonds to F. It starts with 2 O and 2 F as neighbours, of which 1 F is terminal.", "notation": "Each energy is that of its equation's right side less the left, so it's negative where energy is released. What isn't in square brackets is a gas.", "series": [{"series": "On fluorides and fluorinated surfaces, a metal atom takes 1 I in exchange for the surface's halide", "what_changes": "the surface", "here": "amorphous Al₂O₃ with 7.2 F per nm²"}, {"series": "On surfaces of Al₂O₃ that end in a halide, a metal atom takes 1 I in exchange for the surface's halide", "what_changes": "the face or the site", "here": "amorphous Al₂O₃ with 7.2 F per nm²"}, {"series": "On amorphous Al₂O₃ with 7.2 F per nm², one Al atom takes 1 of an anionic ligand in exchange for the surface's halide", "what_changes": "the ligand", "here": "I"}, {"series": "On amorphous Al₂O₃ with 7.2 F per nm², one Al atom takes one I after another", "what_changes": "their number", "here": 1}], "method": {"slab": "The slab was cut from a glass that the learned potential PET-MAD-S 1.6 quenched from the melt, and that r²SCAN+rVV10 relaxed to zero stress. Its lower part is held, and carries three split water molecules. That potential placed the water, and annealed the slab, and r²SCAN+rVV10 then chose among several forms. The top's F atoms took the places of the hydroxyls from four split water molecules. A search with that potential then led to a lower form of its top, which DFT confirmed and relaxed. For this record DFT relaxed all but the 52 held atoms of the slab's 103 (Al₃₆H₆O₅₃F₈), in a periodic cell of 10.36 by 10.70 Å at 90° (1.11 nm²) that is 30 Å high.", "dft": "Plane-wave PAW DFT in our DFT code, with a cutoff of 570 eV (around which the plane waves fade out), the Γ point alone, Gaussian smearing of 0.02 eV and a dipole correction. Each gas is one molecule in a box, at the same cutoff. Structures were converged on r²SCAN+rVV10's own forces, to 0.03 eV/Å unless a doubt says otherwise, by our optimiser, in which a learned potential only chooses the next point. Each energy is then a single point with a search for lower electronic states, magnetic ones included. The values in HSE06-D3(BJ), rev-vdW-DF2, RPBE and ωB97M-V are such single points on r²SCAN+rVV10's structures, and not those methods' own minima or saddles. RPBE has no dispersion term, so can put a state that dispersion binds, as it does a large adsorbed molecule, far too high.", "search": "Each changed surface was searched with the potential PET-MAD-S 1.6, learned from r²SCAN without spin, with D3(BJ) added, in 144 to 576 relaxations from random starts, short hot dynamics, ligands placed anew and hops of anions. Only forms in which every ligand is whole and bonded to the reacting atom, and no other metal atom has moved by over 1.6 Å, were counted. Those counts include a deeper search, from new starts and with more moves of anions, for the surface without its Al atom and 3 F. Molecules' shapes and spins were searched with the learned potential OrbMol-v2. DFT relaxed the lowest one or few of each, and its own lowest is given. A lower form may exist."}, "known_errors": ["This sort missed our check against the temperatures at which chlorosilanes and TiCl₄ begin to etch fluoride powders, which tests only an order. Over 17 cases, the energy of an atom's whole removal from one flat face in r²SCAN+rVV10 put 28 of 38 like pairs (74%) in the measured order, where the mark was 75% and chance gives 50%. Those cases rest on seven slabs, and no other ligand or sort of surface was tested.", "A search with twice the effort and another seed led DFT to a form of one of the changed surfaces over 0.1 eV lower in 11 of 46 repeated cases (by up to 1.33 eV). Those repeats were made without any deeper search. On halides, slabs with 1.5 to 2.1 times the atoms changed 12 cases' energies by 0.076 eV on average (2.1% of their mean size), and by at most 0.22. VASP, on the same structures and where it found the same total moments, changed 26 cases' energies by 0.035 eV on average (1.3% of their mean size), and by at most 0.18. A finer k-mesh changed 24 cases' energies by 0.007 eV on average (0.2% of their mean size), and by at most 0.08.", "With two or more ligands on the atom, one search alone can miss a far lower form. ", "Molecules and crystals passed our check of the changes between like cases, against measured or tabulated enthalpies, which include the vibrations that these energies lack. r²SCAN+rVV10's mean errors, with their shares of the enthalpies' mean size, were 0.17 eV (5%) for 19 sublimations of halides, 0.10 eV (9%) for 13 gaseous dimers and adducts, 0.31 eV (33%) for 9 gas reactions that each exchange two to four F for Cl (half of it from InF₃ alone) and 0.33 eV (35%) for 4 reactions that form gaseous acetylacetonates. In the first two groups its values mostly lie above the enthalpies. On r²SCAN+rVV10's structures the four shares were 4, 8, 50 and 52% in HSE06-D3(BJ); 11, 10, 39 and 46% in rev-vdW-DF2; 43, 42, 41 and 53% in RPBE; 4, 5, 35 and 24% in ωB97M-V.", "Energies are electronic ones, extrapolated to no smearing, with no zero-point, thermal or entropy terms and no spin–orbit coupling. They hold for this slab and coverage, and the slab's size wasn't varied for this case.", "These are differences between minima. No barrier was calculated, nor any decomposition of the ligands, and each gas is the one written molecule, though some would condense or form larger ones."], "doubts": ["This is one patch of 1.1 nm² of one glass, whose sites differ from each other and from other patches'."], "values": [{"quantity": "energy to take up the last ligand from its acid", "definition": "[the starting surface] + HI → [the surface with 1 I on its Al atom and 1 F fewer] + HF", "eV": {"r²SCAN+rVV10": 0.37, "HSE06-D3(BJ)": 0.14, "rev-vdW-DF2": 0.38, "RPBE": 0.46, "ωB97M-V": 0.32}, "agreement": "The 4 methods with dispersion agree on the sign, and span 0.24 eV, or 65% of r²SCAN+rVV10's value. RPBE, without dispersion, has the same sign as r²SCAN+rVV10."}, {"quantity": "energy for the atom to leave with its ligands", "definition": "[the surface with 1 I on its Al atom and 1 F fewer] → [the surface without its Al atom and 3 F] + AlF₂I", "eV": {"r²SCAN+rVV10": 3.27, "HSE06-D3(BJ)": 3.28, "rev-vdW-DF2": 2.73, "RPBE": 1.57, "ωB97M-V": 3.16}, "agreement": "The 4 methods with dispersion agree on the sign, and span 0.55 eV, or 17% of r²SCAN+rVV10's value. RPBE, without dispersion, has the same sign as r²SCAN+rVV10."}, {"quantity": "energy for the atom to leave as its plain halide", "definition": "[the starting surface] → [the surface without its Al atom and 3 F] + AlF₃", "eV": {"r²SCAN+rVV10": 3.32, "HSE06-D3(BJ)": 3.21, "rev-vdW-DF2": 2.76, "RPBE": 1.75, "ωB97M-V": 3.16}, "agreement": "The 4 methods with dispersion agree on the sign, and span 0.56 eV, or 17% of r²SCAN+rVV10's value. RPBE, without dispersion, has the same sign as r²SCAN+rVV10."}, {"quantity": "energy of the whole removal from this site", "definition": "[the starting surface] + HI → [the surface without its Al atom and 3 F] + AlF₂I + HF", "eV": {"r²SCAN+rVV10": 3.64, "HSE06-D3(BJ)": 3.43, "rev-vdW-DF2": 3.11, "RPBE": 2.03, "ωB97M-V": 3.48}, "agreement": "The 4 methods with dispersion agree on the sign, and span 0.53 eV, or 15% of r²SCAN+rVV10's value. RPBE, without dispersion, has the same sign as r²SCAN+rVV10."}, {"quantity": "dimerisation energy of the product", "definition": "2 AlF₂I → (AlF₂I)₂", "eV": {"r²SCAN+rVV10": -2.11, "HSE06-D3(BJ)": -1.97, "rev-vdW-DF2": -1.79, "RPBE": -1.44, "ωB97M-V": -2.0}, "agreement": "The 4 methods with dispersion agree on the sign, and span 0.32 eV, or 15% of r²SCAN+rVV10's value. RPBE, without dispersion, has the same sign as r²SCAN+rVV10."}, {"quantity": "energy to take up the last ligand from another reagent", "definition": "[the starting surface] + SiI₄ → [the surface with 1 I on its Al atom and 1 F fewer] + SiFI₃", "eV": {"r²SCAN+rVV10": -0.2, "HSE06-D3(BJ)": -0.23, "rev-vdW-DF2": -0.12, "RPBE": -0.02, "ωB97M-V": -0.26}, "agreement": "The 4 methods with dispersion agree on the sign, and span 0.14 eV, or 70% of r²SCAN+rVV10's value."}, {"quantity": "energy of the whole removal from this site by that reagent", "definition": "[the starting surface] + SiI₄ → [the surface without its Al atom and 3 F] + AlF₂I + SiFI₃", "eV": {"r²SCAN+rVV10": 3.07, "HSE06-D3(BJ)": 3.05, "rev-vdW-DF2": 2.61, "RPBE": 1.54, "ωB97M-V": 2.9}, "agreement": "The 4 methods with dispersion agree on the sign, and span 0.46 eV, or 15% of r²SCAN+rVV10's value. RPBE, without dispersion, has the same sign as r²SCAN+rVV10."}], "states": {"about": "All of these are r²SCAN+rVV10's, unless a key names another method. An atom's number is its place in the cell, and a bonded neighbour is any atom within about 1.3 times the sum of the covalent radii. A slab's gap and edges are those of the whole thin slab at its k-points, surface states and underside included, so they aren't the material's own. Where a molecule has no bound empty level, its LUMO is a state of its box. The dipole is the whole cell's, and is positive where its positive end is on top. Numbers differ from state to state. Positions are those of the reacting atom, its ligands and their bonded neighbours, or of the atoms around a vacancy, with the vacuum along +z.", "each": [{"state": "the starting surface", "formula": "Al₃₆H₆O₅₃F₈", "bonded_neighbours_Å": {"Al84": "F101 1.64, F100 1.75, O86 1.78, O87 1.80"}, "bonds_that_tie_it_to_the_surface_Å": {"Al84": [1.75, 1.78, 1.8]}, "bader_charges_e": {"Al84": 2.6}, "gap_eV": {"r²SCAN+rVV10": 4.63, "HSE06-D3(BJ)": 5.66}, "band_edges_from_the_vacuum_eV": {"r²SCAN+rVV10": {"highest_filled": -8.27, "lowest_empty": -3.63}, "HSE06-D3(BJ)": {"highest_filled": -9.13, "lowest_empty": -3.47}}, "dipole_e_Å": -1.2, "positions_Å": "Al84 7.92 0.13 15.73; O86 7.71 1.89 15.75; O87 6.61 -0.63 14.77; F100 9.49 0.29 14.96; F101 8.12 -0.68 17.14"}, {"state": "the surface with 1 I on its Al atom and 1 F fewer", "formula": "Al₃₆H₆O₅₃IF₇", "other_starts_relaxed_by_dft_lie_higher_by_eV": [0.0, 0.1, 0.19], "bonded_neighbours_Å": {"Al84": "F100 1.75, O86 1.78, O87 1.80, I103 2.46"}, "bonds_that_tie_it_to_the_surface_Å": {"Al84": [1.75, 1.78, 1.8]}, "ligands'_bonds_to_metal_atoms_Å": ["I: I103–Al84 2.46"], "rise_from_its_starting_place_Å": 0.04, "bader_charges_e": {"Al84": 2.52, "I103": -0.75}, "gap_eV": {"r²SCAN+rVV10": 3.63, "HSE06-D3(BJ)": 4.25}, "band_edges_from_the_vacuum_eV": {"r²SCAN+rVV10": {"highest_filled": -7.18, "lowest_empty": -3.55}, "HSE06-D3(BJ)": {"highest_filled": -7.63, "lowest_empty": -3.37}}, "dipole_e_Å": -1.15, "positions_Å": "Al84 7.90 0.13 15.77; O86 7.70 1.90 15.76; O87 6.61 -0.63 14.77; F100 9.46 0.28 14.99; I103 8.13 -1.04 17.93"}, {"state": "HI", "formula": "HI", "bonded_neighbours_Å": {"H1": "I2 1.61"}, "bader_charges_e": {"H1": -0.06, "I2": 0.06}}, {"state": "HF", "formula": "HF", "bonded_neighbours_Å": {"H1": "F2 0.92"}, "bader_charges_e": {"H1": 0.72, "F2": -0.72}}, {"state": "the surface without its Al atom and 3 F", "formula": "Al₃₅H₆O₅₃F₅", "other_starts_relaxed_by_dft_lie_higher_by_eV": [0.28, 0.71], "bonded_neighbours_Å": {"O84": "Al82 1.69, Al75 1.70", "Al82": "O74 1.68, O84 1.69, O53 1.78, O85 1.92", "Al72": "O74 1.68, O78 1.76, O70 1.80, O59 1.88", "O85": "Al60 1.76, Al51 1.79, Al82 1.92", "Al63": "O77 1.72, O52 1.79, O66 1.80, O48 1.81", "Al60": "O67 1.76, O85 1.76, O47 1.77, O48 1.79", "Al62": "O80 1.75, O67 1.79, O53 1.79, O69 1.83", "Al51": "O85 1.79, O38 1.80, O64 1.82, O59 1.85"}, "gap_eV": {"r²SCAN+rVV10": 4.07, "HSE06-D3(BJ)": 5.1}, "dipole_e_Å": -1.22, "positions_Å": "Al51 5.98 -0.50 11.75; Al60 8.16 1.92 12.06; Al62 6.11 3.45 13.72; Al63 11.06 1.40 13.57; Al72 7.09 -2.19 13.90; Al82 6.81 0.66 14.44; O84 8.17 1.27 15.23; O85 7.17 0.56 12.56"}, {"state": "AlF₂I", "formula": "AlIF₂", "bonded_neighbours_Å": {"Al1": "F3 1.63, F2 1.63, I4 2.43"}, "bader_charges_e": {"Al1": 2.48, "F2": -0.87, "F3": -0.87, "I4": -0.73}, "homo_lumo_gap_eV": {"r²SCAN+rVV10": 5.48, "HSE06-D3(BJ)": 5.95}, "positions_Å": "Al1 8.23 8.11 7.44; F2 9.34 8.62 6.36; F3 6.66 8.11 7.00; I4 8.90 7.37 9.66"}, {"state": "AlF₃", "formula": "AlF₃", "bonded_neighbours_Å": {"Al1": "F4 1.63, F3 1.63, F2 1.63"}, "bader_charges_e": {"Al1": 2.6, "F4": -0.87}}, {"state": "(AlF₂I)₂", "formula": "Al₂I₂F₄", "bonded_neighbours_Å": {"Al1": "F2 1.63, F3 1.80, F7 1.80, I4 2.43", "Al5": "F6 1.63, F7 1.80, F3 1.80, I8 2.43"}, "bader_charges_e": {"Al1": 2.52, "Al5": 2.52, "F7": -0.91, "I8": -0.74}}, {"state": "SiI₄", "formula": "SiI₄", "bonded_neighbours_Å": {"Si1": "I5 2.44, I3 2.44, I2 2.44, I4 2.44"}, "bader_charges_e": {"Si1": 2.04, "I5": -0.51}}, {"state": "SiFI₃", "formula": "SiI₃F", "bonded_neighbours_Å": {"Si1": "F2 1.58, I5 2.42, I3 2.42, I4 2.42"}, "bader_charges_e": {"Si1": 2.5, "F2": -0.87, "I5": -0.54}}]}, "run_times": ["r²SCAN+rVV10 relaxation in our DFT code, with the learned potential PET-MAD choosing the steps, 11 runs (99 to 103 atoms): 34 to 133 s each on 16 vCPUs (AMD EPYC, Intel Xeon, Intel Xeon 6975P-C).", "r²SCAN+rVV10 single point in our DFT code, with a search for lower electronic states, 11 runs (99 to 103 atoms): 38 to 170 s each on 16 vCPUs (AMD EPYC, Intel Xeon).", "search for low forms with the learned potential PET-MAD and D3(BJ), 5 runs (99 to 103 atoms): 1,495 to 3,803 s each on 16 vCPUs (AMD EPYC).", "search for low forms with the learned potential PET-MAD and D3(BJ) (103 atoms): 2,153 s on 32 vCPUs (Intel Xeon).", "rev-vdW-DF2 single point in our DFT code, with a search for lower electronic states, 4 runs (99 to 103 atoms): 43 to 75 s each on 16 vCPUs (AMD EPYC, Intel Xeon).", "RPBE single point in our DFT code, with a search for lower electronic states, 4 runs (99 to 103 atoms): 21 to 43 s each on 16 vCPUs (AMD EPYC).", "HSE06-D3(BJ) single point in our DFT code, with a search for lower electronic states, 2 runs (99 to 103 atoms): 13 to 14 s each on one H200.", "ωB97M-V single point in our DFT code, with a search for lower electronic states, 2 runs (99 to 103 atoms): 22 to 26 s each on one H200.", "HSE06-D3(BJ) single point in our DFT code, with a search for lower electronic states, 2 runs (99 to 103 atoms): 156 to 328 s each on 16 vCPUs (AMD EPYC, Intel Xeon).", "ωB97M-V single point in our DFT code, with a search for lower electronic states, 2 runs (99 to 103 atoms): 339 to 531 s each on 16 vCPUs (AMD EPYC, Intel Xeon).", "search for a molecule's low forms with the learned potential OrbMol-v2, 7 runs (2 to 7 atoms): 9 to 29 s each on 8 vCPUs (AMD EPYC).", "r²SCAN+rVV10 relaxation of a molecule in our DFT code, with the learned potential OrbMol-v2 choosing the steps, 7 runs (2 to 8 atoms): 12 to 20 s each on 16 vCPUs (AMD EPYC).", "r²SCAN+rVV10 single point of a molecule in our DFT code, with a search for lower electronic states, 6 runs (2 to 5 atoms): 29 to 56 s each on 8 vCPUs (AMD EPYC).", "rev-vdW-DF2 single point of a molecule in our DFT code, with a search for lower electronic states, 6 runs (2 to 5 atoms): 18 to 25 s each on 8 vCPUs (AMD EPYC).", "RPBE single point of a molecule in our DFT code, with a search for lower electronic states, 6 runs (2 to 5 atoms): 9 to 17 s each on 8 vCPUs (AMD EPYC).", "HSE06-D3(BJ) single point of a molecule in our DFT code, with a search for lower electronic states, 4 runs (2 to 4 atoms): 19 to 36 s each on 8 vCPUs (AMD EPYC).", "ωB97M-V single point of a molecule in our DFT code, with a search for lower electronic states, 4 runs (2 to 4 atoms): 63 to 90 s each on 8 vCPUs (AMD EPYC).", "r²SCAN+rVV10 single point of a molecule in our DFT code, with a search for lower electronic states (8 atoms): 30 s on 16 vCPUs (AMD EPYC).", "rev-vdW-DF2 single point of a molecule in our DFT code, with a search for lower electronic states (8 atoms): 18 s on 16 vCPUs (AMD EPYC).", "RPBE single point of a molecule in our DFT code, with a search for lower electronic states (8 atoms): 11 s on 16 vCPUs (AMD EPYC).", "HSE06-D3(BJ) single point of a molecule in our DFT code, with a search for lower electronic states, 3 runs (5 to 8 atoms): 11 to 17 s each on one H200.", "ωB97M-V single point of a molecule in our DFT code, with a search for lower electronic states, 3 runs (5 to 8 atoms): 16 to 20 s each on one H200."]}